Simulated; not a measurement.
{"formula": "PtCu6Ga2", "space_group": "C2/c", "property": "orbital make-up of the electronic states", "method": {"name": "r²SCAN, with Löwdin's projections of the states", "program": "our DFT code", "known_error": "In our tests on 61 crystals, our DFT code and VASP agreed within 0.05 eV on a centre and 1 point on a share nine times in ten, but another choice of orbitals often changes a share by 10 to 60% of itself, and typically moves a centre by 0.1 eV, or by 0.3 for an early metal's d and 0.7 for a metal's p."}, "notes": ["Our DFT code projects the states on free atoms' orbitals, made orthogonal by Löwdin's method, and our own script averages over energy, so counts and shares are approximate.", "A shell's centre is the mean energy of the middle 80% of its filled states, over all its element's atoms, and its marks are the means around their 10% and 90% points. Its count includes its share of the bonds, so a formally empty shell has one too.", "Energies are from the Fermi level, and states are counted down to −12 eV, or −17 for Ga 4s and Ga 4p. A shell may have gaps between its marks, so its centre is a mean and needn't be a level. Weight in a distant band can pull a mark far out, and the centre too.", "Densities of states are of both spins, and are converged to about 5%, except beside narrow peaks and in dips. Those at the Fermi level are averaged over about 0.1 eV, so beside a steep edge they take in its tail.", "The rest of the states lies in shells that aren't named, such as most elements' outer s, or in no orbital, as between the atoms. Most metals' empty p shells aren't projected on, so their neighbours' counts and shares take in part of that weight.", "These states are calculated without spin–orbit coupling, which would split Pt 5d."], "structure": {"cell": {"a": 9.525, "b": 8.892, "c": 6.668, "beta": 125.59}, "sites": [["Pt", "4e", 0, 0.177, 0.25], ["Cu", "8f", 0.0446, 0.3686, 0.9675], ["Cu", "8f", 0.1047, 0.0946, 0.6945], ["Cu", "8f", 0.2296, 0.1524, 0.1361], ["Ga", "8f", 0.1864, 0.4088, 0.4331]], "relaxed_in": "r²SCAN", "starting_structure": "a calculated one from the Alexandria database"}, "values": {"filled_shells": {"Pt 5d": {"electrons_per_atom": 9.1, "centre_eV": -3.87, "lower_mark_eV": -5.9, "upper_mark_eV": -1.6}, "Cu 3d": {"electrons_per_atom": 9.8, "centre_eV": -3.08, "lower_mark_eV": -4.5, "upper_mark_eV": -1.9}, "Ga 4s": {"electrons_per_atom": 1.3, "centre_eV": -7.19, "lower_mark_eV": -10.3, "upper_mark_eV": -1.3}, "Ga 4p": {"electrons_per_atom": 2.6, "centre_eV": -4.3, "lower_mark_eV": -8.1, "upper_mark_eV": -0.7}}, "states_at_the_fermi_level_per_eV_per_atom": 0.3, "mean_states_per_eV_per_atom_in_ranges_from_the_fermi_level": {"−1.5 to 0 eV": 0.4, "−0.3 to 0 eV": 0.31, "0 to 0.3 eV": 0.26, "0 to 1.5 eV": 0.23}, "shares_at_the_fermi_level_percent": {"Ga 4p": 26, "Cu 3d": 23, "Pt 5d": 9, "Ga 4s": 8, "the rest": 33}, "states_at_the_fermi_level_per_eV_per_atom_of_its_element": {"Pt 5d": 0.24, "Cu 3d": 0.1, "Ga 4s": 0.11, "Ga 4p": 0.35}}, "ground_state": {"method": "r²SCAN", "program": "our DFT code", "energy_above_hull_meV_per_atom": 68, "magnetic_order": "none"}, "notes_on_the_results": {"notes": ["Within 1.5 eV of the Fermi level the density of states, per eV and atom and averaged over about 0.1 eV, is highest (0.66) at the lower end of that range. Within 1.5 eV of the Fermi level it is lowest (0.21) at +0.90 eV."]}, "run_times": {"this_property": ["Our DFT code, r²SCAN single point with density of states (18 atoms, 252 k-points, 1,452-point k-mesh for the density of states): 2.8 min on 16 vCPUs (Intel Xeon)."]}}